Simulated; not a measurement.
{"formula": "BaGe4O9", "space_group": "P321", "property": "spin–orbit splittings at the band edges", "method": {"name": "r²SCAN with spin–orbit coupling", "program": "dft", "known_error": "In our tests on 11 semiconductors with no atom heavier than tellurium, r²SCAN's split-off energies were typically 5% under the measured ones (in Carrier and Wei, arXiv:cond-mat/0403409), while its gaps are usually too narrow, and its spin splittings have had only one test against measurement (Sakano et al., arXiv:1205.3005)."}, "notes": ["The bands, and so the gap, were made self-consistent with spin–orbit coupling, with no atom moved.", "The remaining notes are on the crystal's structure and ground state.", "The gap in r²SCAN is typically 20 to 30% too narrow, by our tests."], "structure": {"cell": {"a": 11.649, "c": 4.755}, "sites": [["Ba", "3e", 0.332, 0, 0], ["Ge", "1a", 0, 0, 0], ["Ge", "2d", "1/3", "2/3", 0.1011], ["Ge", "3f", 0.821, 0, 0.5], ["Ge", "6g", 0.1498, 0.6625, 0.5916], ["O", "3f", 0.5179, 0, 0.5], ["O", "6g", 0.0636, 0.1519, 0.2352], ["O", "6g", 0.1115, 0.7868, 0.6916], ["O", "6g", 0.182, 0.5885, 0.8753], ["O", "6g", 0.2501, 0.5137, 0.3256]], "relaxed_in": "r²SCAN", "starting_structure": "a calculated one from the Materials Project"}, "values": {"r²SCAN_gap_without_the_coupling_eV": 4.04, "r²SCAN_gap_with_the_coupling_eV": 4.04, "valence_top_at": "Γ", "conduction_bottom_at": "Γ", "valence_spin_splitting_meV": 0, "valence_spin_splitting_coefficient_α_eV_Å": "under 0.05", "conduction_spin_splitting_meV": 0, "conduction_spin_splitting_coefficient_α_eV_Å": "under 0.05"}, "ground_state": {"method": "r²SCAN", "program": "dft", "energy_above_hull_meV_per_atom": 0, "magnetic_order": "none"}, "notes_on_the_results": {"notes": ["Without the coupling, neither edge is a threefold level that lies clear of the other bands, so no split-off energy is given.", "Spins at the valence edge: the band's two branches lie within 1 meV of each other. Near Γ they have no splitting that is linear in k, or one with a coefficient under 0.05 eV Å.", "Spins at the conduction edge: the band's two branches lie within 1 meV of each other. Near Γ they have no splitting that is linear in k, or one with a coefficient under 0.05 eV Å.", "The remaining notes are on the crystal's structure and ground state.", "The crystal's relaxation began in space group P3 with 42 atoms in the primitive cell, and ended within 0.03 Å of the higher symmetry of space group P321."]}, "run_times": {"this_property": ["r²SCAN+SOC single point with band energies (42 atoms, 20 k-points, with a search for the band edges over many further k-points): 2.2 min on 16 vCPUs (AMD EPYC)."]}}